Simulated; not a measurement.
{"formula": "Cu2HgGeS4", "space_group": "I-42m", "property": "barrier to an ion's migration", "of": {"ion": "Cu", "charge": 1, "mechanism": "interstitial", "path": "the easiest"}, "method": {"name": "HSE06 in a supercell, on paths from nudged elastic bands in the learned potential PET-MAD", "program": "The DFT code, with UPET 0.3.1 and ASE 3.30 for the paths", "known_error": "In our tests on 21 barriers of charged defects in insulators, nearly all of them vacancies, HSE06 missed the measured one by 0.16 eV on average and was too low in 17, where r²SCAN missed by 0.13 eV."}, "notes": ["The barrier is the least energy, above the lowest form of one isolated interstitial, at which the hops that were found join into an endless path. The energy to make the interstitial, its binding to other defects, and zero-point motion are left out.", "The supercell has 64 atoms and repeats every 11.0 Å, with the crystal's lattice held. The interstitial is made by adding Cu⁺, against a uniform background charge, so no polaron goes with it. The lattice is r²SCAN's, and HSE06's own could give another barrier. The potential has no notion of charge, so its own energies may be those of another charge.", "The potential's own values, the hops' lengths and the size corrections come from structures that the learned potential PET-MAD relaxed and DFT didn't. The potential was trained on r²SCAN, and has no notion of charge.", "Each energy has its own size correction, for the strain between the defect and its periodic copies, which the potential finds in a cell of 320 atoms.", "HSE06 samples the supercell's whole zone with a mesh of 9 k-points.", "Fixed settings of the search for hops, unless a run says otherwise: BFGS relaxes the defect's forms to 0.015 eV/Å or for 150 steps, whichever comes first. A band starts with 5 to 9 images between its ends, and has springs of 1 eV/Å² and the improved tangent. FIRE moves it to 0.3 eV/Å or for 25 steps, and then, with its top image climbing and looser limits for the others, to 0.04 eV/Å or for 80 steps. A band that passes a resting place is split there. A top image that hasn't settled is then moved on its own, by BFGS. A hop is given up if its ends relax to other places, if over 0.12 eV/Å is left on its top image, or if an atom jumps over 2.2 Å between images. In a larger cell BFGS relaxes each form and saddle to 0.01 eV/Å or for 110 steps, with a saddle kept from moving along its band. Any band still running 120 minutes into the search is stopped, and so is any relaxation at 180 minutes.", "Fixed settings of DFT's correction of a hop: it takes up to 10 quasi-Newton steps, which start from the potential's force constants and move no atom over 0.2 Å. They end once the next is predicted to change the energy by under 0.02 eV, or 0.06 after the last that is allowed, and that change is added. A saddle whose first forces reach 0.15 eV/Å (rms) is also tested by a step off it, if any step is left. HSE06 takes its own such steps after the semilocal functional's, from that one's geometry and force constants wherever it has settled the cell.", "The values leave out spin–orbit coupling.", "The remaining notes are on the crystal's structure and ground state.", "The ground state's two gaps alone don't show whether spin–orbit coupling has inverted the bands.", "r²SCAN puts Cu's and Ag's filled d levels too high, so such a compound's gap is typically 0.6 to 1.1 eV too narrow, and can close."], "caution": "Some of these results are doubtful; see the notes after them.", "values": {"barrier_eV": 0.29, "path_crosses_the_crystal": "along c", "hops_calculated_in_DFT": [{"between": "form A and form B", "atoms_move_by_Å": [2.83, 2.62], "saddle_above_the_lowest_form_eV": 0.29}, {"between": "form B and form B", "atoms_move_by_Å": [2.62, 2.62], "saddle_above_the_lowest_form_eV": 0.29}, {"between": "form A and form A", "atoms_move_by_Å": [2.83, 2.83], "saddle_above_the_lowest_form_eV": 0.3}], "energy_above_the_lowest_form_eV": {"form A": 0.0, "form B": 0.04}, "neighbours_of_the_ion_that_moves_farthest": {"at_the_limiting_saddle": "2 S at 2.17 Å, 1 more S at 2.84 Å and 2 Hg at 2.90 to 3.23 Å", "nearest_other_atom_there": "Cu at 2.45 Å", "nearest_S_there_had_they_not_moved": "2.00 to 2.06 Å"}, "size_correction_in_the_barrier_eV": 0.0, "by_the_learned_potential_alone": {"barrier_eV": 0.32, "energies_along_the_limiting_hop_without_size_correction_eV": [0.0, 0.06, 0.21, 0.34, 0.29, 0.3, 0.24, 0.13, 0.1], "limiting_hop_bows_by_Å": 0.4}}, "structure": {"cell": {"a": 5.507, "c": 10.492}, "sites": [["Cu", "4d", 0, 0.5, 0.25], ["Hg", "2a", 0, 0, 0], ["Ge", "2b", 0, 0, 0.5], ["S", "8i", 0.2251, 0.2251, 0.365]], "relaxed_in": "r²SCAN", "starting_structure": "a measured one from the Crystallography Open Database"}, "ground_state": {"method": "r²SCAN", "program": "dft", "energy_above_hull_meV_per_atom": 0, "magnetic_order": "none"}, "notes_on_the_results": {"notes": ["As the potential relaxes it, without DFT, the interstitial can rest in several forms. Form A is at (0.00, 0.31, 0.00), with 2 S at 2.16 Å and 1 Hg at 2.58 Å. Form B, which is 0.10 eV higher, is at (0.00, 0.50, 0.00), with 4 S at 2.41 to 2.45 Å and 2 Ge at 2.86 Å. Form C, which is 0.27 eV higher, is at (0.50, 0.50, 0.28), with 4 S at 2.35 to 2.39 Å and 1 Hg at 2.67 Å. Form D, which is 0.43 eV higher, is a pair of Cu atoms 2.36 Å apart, in place of one on a site of Cu.", "For comparison, r²SCAN by the DFT code puts the limiting saddle 0.39 eV above the same form of the interstitial, with the same correction for the cell's size, where HSE06 has 0.29. The semilocal functional's forces were already small for the interstitial and the saddle, which it left as the potential had relaxed them.", "On the interstitial as the potential had relaxed it, HSE06 found forces of 0.26 eV/Å (rms), and took 1 step, which moved atoms by up to 0.05 Å. On the saddle as the potential had relaxed it, HSE06 found forces of 0.25 eV/Å (rms), and took 1 step, which moved atoms by up to 0.11 Å.", "HSE06's barrier was sought only for the easiest path. In the semilocal functional, the easiest path takes 0.38 eV, and joining hops into one network in all three directions takes 0.47 eV, by a calculation that rests partly on structures which only the potential relaxed.", "In the supercell the potential has 0.31 eV for the saddle that limits its own easiest path, and on the same structures, with no atom moved, a second potential, PET-OMat, has 0.30 eV.", "The search follows a limited number of forms and hops, and can miss a lower path. Of 27 candidate hops, 24 were followed to a saddle, and 6 of those proved to be several hops in a row."]}, "run_times": {"this_property": ["HSE06 single point (8 atoms, 75 k-points): 18 s on 16 vCPUs (AMD EPYC).", "HSE06 single point, 13 runs (65 atoms, 9 k-points, charged cell): 1.9 to 2.5 min each on 32 vCPUs (AMD EPYC), summing to 27 min.", "The learned potential PET-MAD, relaxations and nudged elastic bands for an interstitial's hops (65 atoms, at least 24 paths, minima and saddles relaxed again with 321 atoms): 25 min on 16 vCPUs (AMD EPYC).", "The learned potential PET-MAD, finite-difference Hessian to precondition DFT's steps, 5 runs (65 atoms): 34 to 36 s each on 4 vCPUs (Intel Xeon), summing to 3.0 min.", "r²SCAN single point, 5 runs (65 atoms, 9 k-points, charged cell): 21 to 32 s each on 16 vCPUs, summing to 2.2 min.", "Together these used 22 vCPU-hours."]}}